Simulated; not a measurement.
{"material": "amorphous Si₀.₇Ti₀.₃O₂ on monolayer MoS₂", "family": "amorphous insulators on monolayer channels", "design": {"channel": "MoS2", "host": "Si", "guest": "Ti", "share": 0.3, "nitrogen": 0}, "what": "one cell of amorphous Si₀.₇Ti₀.₃O₂", "formula": "Ti11O74Si26", "method": "Quenched from the melt with the learned potential PET-MAD, which also gave the vibrations, and relaxed with its cell in r²SCAN (our DFT code). The gap with vibrations is from one snapshot, so its difference from the gap at rest is noisy. A gap is at Γ. It passes over one filled level for every 20 anions, and up to as many empty ones that are spread over fewer than ten atoms. The optical permittivity is from r²SCAN in VASP.", "check_against_measurements": {"summary": "This method failed its check, against 20 barriers for holes by photoemission on MoS₂ and WS₂ of one or more layers. A change of insulator was 1.31 eV off (root mean square), where 0.5 was allowed and predicting no change gives 1.28. The values were 1.0 eV off, and the worst, one each of TiO₂ and ZnO, 2.5 eV. Three changes of channel on silica were 0.95 eV off, against 0.57. Six conduction edges by internal photoemission were from 0.4 eV too low to 1.4 eV too high. These figures are from before hydrogen was tethered to the anions in the melt. The channel's gap, which the barrier for electrons subtracts, is unchecked, as are the density, the permittivity and the bonds.", "properties": {}}, "caveats": ["By our own rule, a cell is partly crystallised if its cations' strongest Bragg peak is over half a perfect crystal's. Glassy ones have 0.15 to 0.4 of it, and some lie between.", "The hybrid's gaps of these glasses can miss those of real films by about 2 eV either way. Silica's is 9.9 eV against a measured 8.9 (Afanas'ev and Stesmans, 2000)."], "quench_ps": 13.8, "partly_crystallised": false, "density_g_cm3": 2.383, "optical_permittivity_zz": 2.594, "gap_ev": {"r2scan": 4.166, "hse06": 5.468, "dielectric_dependent_pbe0": 7.676, "dielectric_dependent_pbe0_with_vibrations": 7.068}, "cations": {"Si": {"anions_around": 4.0, "median_bond_angstrom": 1.62}, "Ti": {"anions_around": 4.636, "median_bond_angstrom": 1.824}}, "largest_force_left_ev_angstrom": 0.035, "structure_from_learned_potential": {"lattice_angstrom": [[11.93, 0.0, 0.0], [0.0, 11.93, 0.0], [0.0, 0.0, 11.93]], "sites_fractional": [["Si", 0.5298, 0.777, 0.9726], ["O", 0.5711, 0.8073, 0.4347], ["O", 0.6919, 0.8246, 0.2473], ["Ti", 0.0718, 0.4677, 0.0602], ["Ti", 0.4387, 0.1442, 0.2705], ["Ti", 0.9019, 0.639, 0.4591], ["Ti", 0.667, 0.6536, 0.5354], ["O", 0.545, 0.4256, 0.3107], ["O", 0.8943, 0.1928, 0.1779], ["O", 0.3392, 0.2005, 0.7788], ["O", 0.378, 0.8512, 0.3405], ["O", 0.2572, 0.5736, 0.8562], ["Si", 0.9986, 0.1324, 0.7555], ["O", 0.5114, 0.3585, 0.6172], ["Si", 0.4322, 0.1182, 0.826], ["O", 0.0226, 0.8211, 0.7338], ["O", 0.3867, 0.5822, 0.6879], ["O", 0.0194, 0.0954, 0.6247], ["O", 0.6289, 0.0968, 0.0057], ["O", 0.7793, 0.6456, 0.8431], ["Ti", 0.4315, 0.3562, 0.0585], ["O", 0.5067, 0.9045, 0.0074], ["O", 0.9735, 0.5116, 0.4187], ["O", 0.9709, 0.603, 0.7401], ["O", 0.2724, 0.7534, 0.1488], ["O", 0.4723, 0.4921, 0.1137], ["Si", 0.284, 0.6502, 0.7417], ["O", 0.9967, 0.7374, 0.1219], ["Si", 0.5107, 0.0344, 0.0362], ["O", 0.3244, 0.3831, 0.951], ["Ti", 0.0299, 0.4276, 0.3093], ["O", 0.0293, 0.169, 0.9998], ["O", 0.1788, 0.4553, 0.3244], ["O", 0.747, 0.2564, 0.8971], ["Si", 0.6353, 0.3048, 0.5942], ["Si", 0.4955, 0.5304, 0.2422], ["O", 0.7262, 0.9606, 0.4302], ["Si", 0.8111, 0.3166, 0.7941], ["Si", 0.0413, 0.6995, 0.6752], ["O", 0.2116, 0.6723, 0.3753], ["O", 0.7924, 0.6467, 0.1627], ["O", 0.1956, 0.5475, 0.0811], ["O", 0.1057, 0.421, 0.9205], ["Si", 0.17, 0.0606, 0.3079], ["O", 0.4216, 0.0001, 0.7612], ["O", 0.8008, 0.8561, 0.7739], ["Si", 0.6724, 0.7066, 0.1804], ["Si", 0.9293, 0.8861, 0.8102], ["O", 0.966, 0.6007, 0.9575], ["O", 0.786, 0.1584, 0.3772], ["O", 0.3007, 0.1026, 0.311], ["Si", 0.1413, 0.0903, 0.5658], ["Si", 0.6385, 0.3376, 0.3476], ["O", 0.9354, 0.7054, 0.3231], ["Si", 0.6941, 0.8411, 0.382], ["O", 0.1639, 0.9252, 0.2872], ["O", 0.1692, 0.6561, 0.6693], ["Si", 0.2218, 0.2415, 0.728], ["O", 0.5409, 0.5702, 0.5107], ["O", 0.4127, 0.7084, 0.9701], ["O", 0.6625, 0.7226, 0.667], ["O", 0.4118, 0.8832, 0.556], ["Ti", 0.3326, 0.911, 0.6788], ["Si", 0.8482, 0.2445, 0.2931], ["O", 0.6007, 0.7802, 0.8575], ["O", 0.994, 0.712, 0.5505], ["O", 0.6768, 0.3592, 0.4754], ["O", 0.5567, 0.3068, 0.9924], ["O", 0.4858, 0.0467, 0.168], ["Si", 0.2675, 0.547, 0.3715], ["Si", 0.8904, 0.5678, 0.8419], ["O", 0.5559, 0.1748, 0.814], ["O", 0.1023, 0.1303, 0.2158], ["O", 0.9097, 0.2339, 0.7558], ["O", 0.3157, 0.4926, 0.4866], ["O", 0.588, 0.6292, 0.253], ["Si", 0.0231, 0.1988, 0.1253], ["O", 0.2271, 0.3773, 0.7463], ["Si", 0.6257, 0.2093, 0.9274], ["Si", 0.7129, 0.7522, 0.7885], ["O", 0.6166, 0.7239, 0.061], ["Si", 0.2307, 0.4367, 0.8689], ["O", 0.7481, 0.3376, 0.2674], ["Si", 0.9223, 0.6566, 0.2008], ["O", 0.6362, 0.1686, 0.569], ["O", 0.1229, 0.0808, 0.4336], ["O", 0.9755, 0.5292, 0.1878], ["O", 0.2102, 0.206, 0.5971], ["Ti", 0.6579, 0.0994, 0.4351], ["O", 0.8595, 0.437, 0.8387], ["O", 0.7234, 0.3373, 0.6923], ["Ti", 0.2467, 0.798, 0.2914], ["O", 0.1201, 0.1813, 0.7944], ["O", 0.9513, 0.0185, 0.8141], ["O", 0.3153, 0.7808, 0.7599], ["O", 0.5729, 0.2145, 0.343], ["O", 0.1451, 0.7423, 0.9562], ["O", 0.0632, 0.3394, 0.1476], ["O", 0.7641, 0.7403, 0.4398], ["Si", 0.4655, 0.8957, 0.4328], ["O", 0.3762, 0.5666, 0.2913], ["O", 0.9568, 0.3017, 0.3519], ["Si", 0.0146, 0.7317, 0.9891], ["O", 0.786, 0.5671, 0.5444], ["O", 0.4074, 0.2629, 0.1776], ["O", 0.5101, 0.0216, 0.402], ["Ti", 0.4362, 0.4898, 0.578], ["O", 0.2131, 0.9863, 0.622], ["O", 0.9413, 0.8287, 0.9332], ["Ti", 0.2685, 0.6762, 0.0216], ["O", 0.415, 0.0973, 0.9606]]}, "structure_after_r2scan": {"lattice_angstrom": [[11.759, -0.09, -0.134], [-0.09, 11.762, 0.185], [-0.134, 0.185, 12.3]], "sites_fractional": [["Si", 0.5336, 0.7767, 0.9707], ["O", 0.5701, 0.8008, 0.432], ["O", 0.6896, 0.8291, 0.2482], ["Ti", 0.0696, 0.4704, 0.0613], ["Ti", 0.4419, 0.1352, 0.2634], ["Ti", 0.9109, 0.6412, 0.4552], ["Ti", 0.6755, 0.6486, 0.5374], ["O", 0.5383, 0.4256, 0.3152], ["O", 0.885, 0.1991, 0.1808], ["O", 0.3404, 0.2036, 0.7803], ["O", 0.3713, 0.847, 0.3464], ["O", 0.2592, 0.5734, 0.8561], ["Si", 0.9956, 0.1312, 0.7474], ["O", 0.5062, 0.3498, 0.6119], ["Si", 0.4319, 0.1176, 0.829], ["O", 0.0178, 0.8265, 0.7315], ["O", 0.3828, 0.5753, 0.6857], ["O", 0.0185, 0.0941, 0.6225], ["O", 0.6274, 0.1052, 0.0159], ["O", 0.7741, 0.6397, 0.8452], ["Ti", 0.4395, 0.356, 0.0534], ["O", 0.5155, 0.9075, 0.9962], ["O", 0.9834, 0.5152, 0.416], ["O", 0.9679, 0.6087, 0.7453], ["O", 0.2676, 0.7661, 0.1478], ["O", 0.4741, 0.4903, 0.1158], ["Si", 0.2863, 0.6475, 0.7425], ["O", 0.9982, 0.7431, 0.1165], ["Si", 0.5093, 0.0339, 0.0371], ["O", 0.324, 0.3798, 0.9537], ["Ti", 0.0326, 0.4303, 0.3083], ["O", 0.0289, 0.1682, 0.0138], ["O", 0.1856, 0.4456, 0.3207], ["O", 0.7541, 0.2503, 0.8925], ["Si", 0.6323, 0.2989, 0.5918], ["Si", 0.494, 0.5301, 0.2397], ["O", 0.7279, 0.9559, 0.4317], ["Si", 0.8112, 0.3142, 0.7888], ["Si", 0.0389, 0.7047, 0.6772], ["O", 0.2045, 0.6672, 0.3658], ["O", 0.7959, 0.6522, 0.1699], ["O", 0.1984, 0.5496, 0.0834], ["O", 0.1043, 0.4225, 0.9285], ["Si", 0.1672, 0.0636, 0.316], ["O", 0.424, 0.001, 0.7631], ["O", 0.7927, 0.8539, 0.771], ["Si", 0.6746, 0.712, 0.1802], ["Si", 0.9232, 0.8854, 0.8061], ["O", 0.9633, 0.5989, 0.9595], ["O", 0.7849, 0.159, 0.3784], ["O", 0.3013, 0.1037, 0.3081], ["Si", 0.1436, 0.0935, 0.5695], ["Si", 0.6347, 0.3375, 0.3509], ["O", 0.946, 0.7138, 0.3212], ["Si", 0.6933, 0.8381, 0.3794], ["O", 0.1558, 0.9269, 0.2965], ["O", 0.1678, 0.6609, 0.6739], ["Si", 0.2195, 0.2427, 0.7323], ["O", 0.5462, 0.5651, 0.5142], ["O", 0.4136, 0.7081, 0.9785], ["O", 0.6628, 0.7135, 0.666], ["O", 0.4185, 0.8868, 0.5551], ["Ti", 0.3408, 0.9112, 0.6764], ["Si", 0.8446, 0.2478, 0.2935], ["O", 0.594, 0.7697, 0.8544], ["O", 0.9946, 0.7159, 0.553], ["O", 0.6741, 0.3561, 0.4757], ["O", 0.5647, 0.3175, 0.9825], ["O", 0.4797, 0.0331, 0.1646], ["Si", 0.2694, 0.5454, 0.3648], ["Si", 0.8891, 0.5669, 0.8437], ["O", 0.5583, 0.1737, 0.8199], ["O", 0.0924, 0.1357, 0.2304], ["O", 0.9099, 0.2366, 0.745], ["O", 0.3192, 0.4963, 0.4804], ["O", 0.5884, 0.6304, 0.248], ["Si", 0.0167, 0.2003, 0.1325], ["O", 0.2189, 0.3786, 0.7548], ["Si", 0.6295, 0.2124, 0.9287], ["Si", 0.7062, 0.7456, 0.7866], ["O", 0.6257, 0.7304, 0.0597], ["Si", 0.2282, 0.4362, 0.8735], ["O", 0.7442, 0.344, 0.2728], ["Si", 0.9289, 0.6644, 0.2035], ["O", 0.6353, 0.1616, 0.568], ["O", 0.1321, 0.0852, 0.4404], ["O", 0.9817, 0.5362, 0.1913], ["O", 0.2082, 0.2129, 0.6041], ["Ti", 0.6586, 0.0955, 0.4375], ["O", 0.8605, 0.4344, 0.8348], ["O", 0.7184, 0.335, 0.6904], ["Ti", 0.2392, 0.7995, 0.2882], ["O", 0.1186, 0.1741, 0.794], ["O", 0.9425, 0.0199, 0.8086], ["O", 0.3263, 0.7785, 0.7579], ["O", 0.5714, 0.2107, 0.3431], ["O", 0.1441, 0.7431, 0.9546], ["O", 0.0571, 0.3437, 0.1502], ["O", 0.7665, 0.7345, 0.4334], ["Si", 0.4648, 0.8909, 0.4329], ["O", 0.3749, 0.5713, 0.2842], ["O", 0.9566, 0.3031, 0.3512], ["Si", 0.0126, 0.7328, 0.9878], ["O", 0.7975, 0.5645, 0.5438], ["O", 0.4204, 0.2551, 0.1669], ["O", 0.5118, 0.0168, 0.3944], ["Ti", 0.435, 0.4875, 0.5784], ["O", 0.217, 0.9878, 0.6253], ["O", 0.9371, 0.8269, 0.9268], ["Ti", 0.2678, 0.6833, 0.0288], ["O", 0.412, 0.096, 0.9595]]}, "run_times": ["r²SCAN and HSE06 on the channel in our DFT code, 2 runs (3 to 12 atoms): 8 to 30 s each on 16 vCPUs (AMD EPYC, Intel Xeon).", "melt, quench and vibrations of the glass with PET-MAD, 6 runs (111 atoms): 951 to 2,157 s each on 4 vCPUs (AMD EPYC, Intel Xeon).", "r²SCAN relaxation of the glass in our DFT code, 6 runs (111 atoms): 108 to 285 s each on 16 vCPUs (AMD EPYC).", "levels of the glass in our DFT code, once with HSE06 and twice with dielectric-dependent PBE0, 6 runs (111 atoms): 272 to 908 s each on 16 vCPUs (AMD EPYC, Intel Xeon).", "melt and quench of the film with PET-MAD, 16 runs (132 atoms): 1,597 to 3,472 s each on 4 vCPUs (AMD EPYC).", "relaxation of the sheet on the film with PET-MAD and D3, 16 runs (168 atoms): 308 to 651 s each on 4 vCPUs (AMD EPYC).", "r²SCAN+rVV10 relaxation of the stack in our DFT code, 16 runs (168 atoms): 65 to 126 s each on 16 vCPUs (AMD EPYC)."]}